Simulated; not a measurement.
{"formula": "Sc2SiO4(CO3)", "space_group": "P-1", "property": "dielectric response", "method": {"name": "r²SCAN perturbation theory, at 0 K", "program": "dft", "known_error": "In our tests against measurements, in r²SCAN, electronic permittivities under 5, in transition metals' compounds, were typically 10% off (4 crystals), and static ones under 20 were 4% off (85, mostly measured at room temperature)."}, "notes": ["The indices and the reflectance, at normal incidence, hold well below the gap and above the vibrations, and the polarisability is by Clausius and Mossotti's relation. A single permittivity is a mean over directions, and the single index and the reflectance follow from the mean electronic permittivity. The principal indices are listed lowest first, and the birefringence is their spread.", "Tensors have x along a and y in the plane of a and b, and a Born tensor is that of the atom at its site's listed position, with a row for each direction of the field. An element's sites are numbered in the structure's order.", "The listed frequencies are harmonic, at Γ and transverse, with each degenerate set given once. Stability away from Γ wasn't calculated.", "The remaining notes are on the crystal's structure and ground state.", "The gap in r²SCAN is typically 20 to 30% too narrow, by our tests."], "values": {"static_permittivity": 12.9, "electronic_permittivity": 3.74, "ionic_permittivity": 9.18, "refractive_index": 1.93, "principal_refractive_indices": [1.87, 1.958, 1.972], "birefringence": 0.102, "reflectance_below_the_gap": 0.101, "electronic_polarisability_Å3_per_formula_unit": 12.7, "static_permittivity_tensor": [[13.8, 1.0, 0.4], [1.0, 11.8, 0.9], [0.4, 0.9, 13.1]], "electronic_permittivity_tensor": [[3.86, 0.08, -0.01], [0.08, 3.55, 0.1], [-0.01, 0.1, 3.81]], "born_charges_e": [{"site": "Sc1", "mean": 3.9, "tensor": [[4.07, 0.07, -0.13], [-0.1, 3.76, -0.04], [-0.06, -0.28, 3.89]]}, {"site": "Sc2", "mean": 3.91, "tensor": [[3.93, -0.17, 0.35], [0.02, 3.88, 0.34], [0.25, 0.48, 3.93]]}, {"site": "Si", "mean": 3.48, "tensor": [[3.72, 0.07, 0.03], [0.13, 3.3, -0.24], [-0.24, -0.29, 3.43]]}, {"site": "C", "mean": 2.61, "tensor": [[3.18, 0.91, -0.6], [0.82, 1.23, 0.44], [-0.29, 0.73, 3.43]]}, {"site": "O1", "mean": -2.13, "tensor": [[-2.33, -0.27, 0.12], [-0.37, -2.52, -0.48], [0.05, -0.53, -1.55]]}, {"site": "O2", "mean": -1.73, "tensor": [[-2.43, -0.32, 0.84], [-0.29, -0.8, -0.01], [0.66, 0.03, -1.95]]}, {"site": "O3", "mean": -2.17, "tensor": [[-2.03, 0.13, -0.04], [0.23, -2.12, -0.31], [0.06, -0.21, -2.36]]}, {"site": "O4", "mean": -1.91, "tensor": [[-1.11, 0.1, 0], [0.21, -1.56, -0.18], [0.05, -0.38, -3.06]]}, {"site": "O5", "mean": -2.09, "tensor": [[-1.65, -0.43, 0.06], [-0.44, -1.9, 0.43], [0.08, 0.42, -2.72]]}, {"site": "O6", "mean": -2.14, "tensor": [[-2.87, 0.24, -0.2], [0.21, -1.91, 0.36], [-0.04, 0.44, -1.65]]}, {"site": "O7", "mean": -1.74, "tensor": [[-2.49, -0.35, -0.44], [-0.42, -1.34, -0.32], [-0.52, -0.42, -1.39]]}], "infrared_active_frequencies_cm-1": [131, 177, 188, 218, 244, 250, 260, 283, 299, 311, 316, 349, 368, 382, 396, 437, 484, 504, 555, 582, 686, 739, 833, 839, 893, 925, 959, 1109, 1435, 1490], "permittivity_that_each_adds": [0.5, 0.53, 0.44, 0.52, 0.34, 0.07, 1.18, 1.54, 1.17, 0.42, 0.48, 0.02, 0.27, 0.27, 0.25, 0.02, 0.07, 0.05, 0.13, 0.07, 0.0, 0.01, 0.05, 0.14, 0.08, 0.17, 0.17, 0.01, 0.11, 0.12], "other_optical_frequencies_cm-1": [121, 159, 164, 195, 205, 223, 232, 246, 255, 265, 289, 297, 308, 328, 350, 377, 385, 399, 418, 447, 534, 563, 599, 698, 732, 843, 847, 910, 953, 988, 1114, 1378, 1497], "highest_polar_longitudinal_frequency_cm-1": 1571}, "structure": {"cell": {"a": 6.194, "b": 6.33, "c": 6.38, "alpha": 94.26, "beta": 94.84, "gamma": 116.1}, "sites": [["Sc", "2i", 0.25, 0.3091, 0.0831], ["Sc", "2i", 0.2506, 0.8229, 0.3289], ["Si", "2i", 0.2321, 0.751, 0.8388], ["C", "2i", 0.3012, 0.2645, 0.5798], ["O", "2i", 0.0406, 0.4599, 0.2325], ["O", "2i", 0.1461, 0.2491, 0.7033], ["O", "2i", 0.1722, 0.913, 0.019], ["O", "2i", 0.2314, 0.1663, 0.3838], ["O", "2i", 0.358, 0.9003, 0.652], ["O", "2i", 0.4042, 0.6497, 0.9541], ["O", "2i", 0.4726, 0.6296, 0.3529]], "relaxed_in": "r²SCAN", "starting_structure": "a guess, made by putting other elements into another crystal's structure, and relaxing or resizing it with learned potentials"}, "ground_state": {"method": "r²SCAN", "program": "dft", "energy_above_hull_meV_per_atom": 4, "magnetic_order": "none"}, "notes_on_the_results": {"notes": ["Of the 9.18 that the ions add to the mean permittivity, 1.54 comes from the vibration at 283 cm⁻¹ (kinetic energy 56% O and 39% Sc), 1.18 from that at 260 cm⁻¹ (47% O and 43% Sc) and 1.17 from that at 299 cm⁻¹ (49% O and 40% Sc). The lowest vibration that adds 0.1 or more is at 131 cm⁻¹ (58% O and 38% Sc), and adds 0.50. The polar vibrations' mean frequency, weighted by what each adds and taken over inverse squares, is 253 cm⁻¹.", "The lowest optical vibration's kinetic energy is 51% O and 38% Sc, and the highest one's 73% C and 27% O.", "The structure's symmetry forbids piezoelectricity."]}, "run_times": {"this_property": ["r²SCAN DFPT Γ-point phonons, permittivity and Born charges with their ground state (22 atoms, 48 k-points, further k-points of its own for the field's response): 25 s on 16 vCPUs (AMD EPYC)."]}}